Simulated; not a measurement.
{"formula": "Sr2InGe2", "space_group": "P4/mbm", "property": "electric field gradients and quadrupole couplings", "method": {"name": "r²SCAN", "program": "dft", "known_error": "In our tests on 74 crystals, 83 quadrupole couplings of various elements lay typically 10% from the measured ones, and within 25% four times in five, though small ones can be far off."}, "notes": ["The gradients are for atoms at rest. Vzz is the tensor's principal value of largest size. A coupling is the size of eQVzz/h, for the isotope's tabulated quadrupole moment Q (Stone, IAEA, INDC(NDS)-0833, 2021).", "Spin–orbit coupling is left out, which can move the gradients at and beside In. In our tests it moved some heavy elements' by next to nothing, and Bi's in Bi₂Se₃ by over half."], "caution": "Some of these results are doubtful; see the notes after them.", "values": {"sites": {"Sr": {"Vzz_1e21_V_per_m2": 3.02, "asymmetry": 0.1, "isotope": "87Sr", "quadrupole_coupling_size_MHz": 22.3, "highest_NQR_line_MHz": 3.71}, "In": {"Vzz_1e21_V_per_m2": -7.71, "asymmetry": 0.0, "Vzz_axis": "along c", "isotope": "115In", "quadrupole_coupling_size_MHz": 144, "highest_NQR_line_MHz": 24.0}, "Ge": {"Vzz_1e21_V_per_m2": -15.5, "asymmetry": 0.33, "isotope": "73Ge", "quadrupole_coupling_size_MHz": 73.6, "highest_NQR_line_MHz": 12.2}}}, "structure": {"cell": {"a": 7.541, "c": 4.808}, "sites": [["Sr", "4g", 0.1762, 0.6762, 0], ["In", "2b", 0, 0, 0.5], ["Ge", "4h", 0.3808, 0.8808, 0.5]], "relaxed_in": "r²SCAN", "starting_structure": "a calculated one from the Alexandria database"}, "ground_state": {"method": "r²SCAN", "program": "dft", "energy_above_hull_meV_per_atom": 56, "magnetic_order": "none"}, "notes_on_the_results": {"notes": ["By Löwdin's projections, In's p orbital along the axis of Vzz holds 0.81 electrons, and the two across it 0.59 each on average. These counts move charge from anions to cations, so they compare only between sites with like neighbours, and to about 0.03 electron. In our tests such counts followed large changes of a gradient, but not always those of about 10%.", "At Sr and Ge, a coarser mesh of k-points may change the gradient by up to a quarter, or by 0.04 × 10²¹ V/m² where it is small."]}, "run_times": {"this_property": ["r²SCAN single point with electric field gradients (10 atoms, 1,408 k-points): 18 s on 16 vCPUs (AMD EPYC).", "r²SCAN single point with electric field gradients (10 atoms, 648 k-points): 31 s on 4 vCPUs (AMD EPYC).", "r²SCAN single point (10 atoms, 320 k-points): 29 s on 4 vCPUs (AMD EPYC).", "Together these used 8.8 vCPU-minutes."]}}